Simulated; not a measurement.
{"material": "NbH₂ on 6H-SiC(000-1)", "family": "contacts to silicon carbide", "design": {"semiconductor": "6H-SiC", "face": "(000-1)", "contact": "NbH2"}, "name": "NbH₂ on 6H-SiC(000-1)", "semiconductor": "6H-SiC", "semiconductor_face": "(000-1)", "contact": "NbH2", "contact_structure": "relaxed from COD 9009022", "contact_space_group": "Fm-3m", "spin": "none, so any magnetic order is left out", "terminating_element": null, "segregated_element": null, "method": "Periodic cells of alternating semiconductor and contact, each with two interfaces and its own orientation of the contact, which takes the strain. The learned potential PET-MAD chose each cell's endings and arrangement. Our DFT code then relaxed all but the semiconductor's middle in r²SCAN (PAW, 480 eV). A barrier joins r²SCAN's Fermi level to the bulk's HSE06 band edges through the electrostatic potential in that middle, with spin–orbit coupling in the valence edge. It is the named face's, and the interface energy is the mean of that face's and the opposite one's. The interface energy is against the bulk semiconductor and the strained contact, whose strain energy is the learned potential's, at the chemical potentials given, which are in the middle of any range that is left free, and against the pure element for any added atoms. That with no reservoir has each cell at the potentials that favour it least, of those that the two crystals allow. A relaxation has settled once its forces are under 0.12 eV/Å and the next step promises under 0.03 eV, or once they are under 0.35 eV/Å and two steps have gained under 0.03 eV.", "check_against_measurements": {"summary": "This method failed its comparison with measurements on such contacts. Against 8 published barriers of cleanly laid or reacted contacts on bare 6H-SiC, it was 0.39 eV off (root mean square), and 0.18 eV too high on average. Seven more, on oxygen-covered 3C-SiC, were 0.71 eV too low. Over all 15, the difference between two contacts was 0.51 eV off, which is worse than the 0.41 eV of predicting none, and had the right sign in only 12 of 23 pairs that differ by 0.2 eV or more. Most compounds, and interface energies, are unchecked. The calculated gaps are 0.11 to 0.14 eV under the measured ones in Hara's thesis (Kyoto University). So these values are this method's, and aren't known to be a real contact's.", "properties": {}}, "notes": ["on this polar face the barrier is rough, as the potential's slope in the semiconductor's middle is followed in a straight line to the face", "every interface is clean and at 0 K; the search lets the outer 3 to 4 Å of each crystal mix, which for a reactive metal can take up most or all of the contact, as that may be only 11 Å thick", "the search is short and can miss the lowest arrangement, and the barriers have no image lowering or band bending", "the k-mesh is shifted to leave out the zone's centre, so states at a band's very edge aren't sampled; a negative barrier means that the Fermi level lies in the band, and its size is rough", "VASP supplied the band edges' small steps from the k-mesh to the true extrema, and the spin–orbit shift", "the search could add or remove outer atoms, so the element that meets the contact needn't be the one that usually ends this face"], "electron_barrier_eV": 1.2, "hole_barrier_eV": 1.71, "hse06_band_gap_eV": 2.91, "interface_energy_J_per_m2": 1.36, "interface_energy_with_no_reservoir_J_per_m2": 1.72, "values_are": "means over the cells", "cells_without_a_result": 0, "barrier_standard_error_eV": 0.64, "barrier_standard_error_is": "from these cells' scatter", "chemical_potentials_against_the_elements_eV": {"Si": -0.36, "C": -0.36, "Nb": -0.41, "H": -0.2}, "cells": [{"contact_face": "(111)", "contact_strains_percent": [-4.3, -4.3], "area_angstrom2": 24.6, "formula": "C24H30Nb15Si27", "electron_barrier_eV": 0.55, "hole_barrier_eV": 2.35, "interface_energy_J_per_m2": 1.3, "rough_electron_barrier_at_the_opposite_face_eV": -0.27, "k_mesh": [6, 6, 1], "largest_force_eV_per_angstrom": 0.112, "relaxation_settled": true, "thickest_mixed_layer_angstrom": 0.0, "contact_atoms": 45, "contact_atoms_over_3.6_angstrom_from_the_semiconductors": 33, "structure_from_the_learned_potential": {"lattice_angstrom": [[4.615, 2.664, 0.0], [-4.615, 2.664, 0.0], [1.536, -1.124, 36.557]], "species": ["H", "H", "H", "Nb", "Nb", "Nb", "H", "H", "H", "H", "H", "H", "Si", "Si", "Si", "C", "C", "C", "Si", "Si", "Si", "C", "C", "C", "Si", "Si", "Si", "C", "C", "C", "Si", "Si", "Si", "C", "C", "C", "Si", "Si", "Si", "C", "C", "C", "Si", "Si", "Si", "C", "C", "C", "Si", "Si", "Si", "C", "C", "C", "Si", "Si", "Si", "C", "C", "C", "Si", "Si", "Si", "Nb", "Nb", "Nb", "H", "H", "H", "H", "H", "H", "Nb", "Nb", "Nb", "H", "H", "H", "H", "H", "H", "Nb", "Nb", "Nb", "H", "H", "H", "H", "H", "H", "Nb", "Nb", "Nb", "H", "H", "H"], "cartesian_positions_angstrom": [[1.544, 2.71, -14.678], [-1.533, 2.71, -14.678], [0.006, 0.045, -14.678], [0.005, 1.814, -13.909], [-3.072, 1.814, -13.91], [3.081, 1.814, -13.91], [1.544, 0.922, -13.125], [0.006, 3.586, -13.125], [-1.532, 0.922, -13.125], [-1.534, 4.439, -11.854], [0.005, 1.775, -11.854], [1.543, 4.439, -11.855], [3.076, 1.777, -10.335], [-0.001, 1.777, -10.334], [1.538, 4.441, -10.335], [0.0, 3.554, -9.78], [-1.538, 0.889, -9.78], [1.538, 0.889, -9.78], [0.0, 3.552, -7.856], [3.078, 3.552, -7.856], [-3.076, 3.553, -7.856], [0.002, 5.328, -7.257], [1.54, 2.664, -7.258], [-1.538, 2.664, -7.258], [-1.537, 2.663, -5.343], [0.002, -0.0, -5.343], [1.539, 2.664, -5.343], [1.54, 0.888, -4.728], [-1.537, 0.886, -4.728], [0.0, 3.552, -4.728], [1.538, 0.888, -2.831], [-1.538, 0.888, -2.831], [0.0, 3.553, -2.831], [0.0, 1.776, -2.204], [1.538, 4.441, -2.204], [-1.538, 4.441, -2.204], [0.0, 1.776, -0.317], [1.538, 4.441, -0.317], [-1.538, 4.441, -0.317], [-1.538, 2.664, 0.307], [0.0, 0.0, 0.307], [1.538, 2.664, 0.307], [-1.538, 2.664, 2.2], [0.0, 0.0, 2.2], [1.538, 2.664, 2.2], [0.0, 1.776, 2.831], [1.538, 4.441, 2.831], [-1.538, 4.441, 2.831], [-0.002, 1.777, 4.712], [1.54, 4.437, 4.712], [-1.535, 4.441, 4.712], [1.539, 0.887, 5.336], [-1.537, 0.887, 5.357], [0.001, 3.552, 5.357], [1.538, 0.884, 7.204], [0.001, 3.549, 7.239], [-1.54, 0.885, 7.239], [1.538, 2.655, 7.852], [0.002, -0.001, 7.852], [-1.541, 2.663, 7.852], [0.14, 0.08, 9.718], [-1.677, 2.744, 9.718], [1.538, 2.507, 9.719], [1.538, 4.395, 11.637], [3.119, 1.803, 11.637], [-0.042, 1.803, 11.637], [1.537, 0.889, 12.416], [-1.538, 0.889, 12.469], [-0.001, 3.554, 12.469], [3.085, 1.785, 13.661], [-3.076, 1.772, 13.662], [-0.007, 1.785, 13.663], [1.538, 0.893, 14.391], [-1.539, 0.893, 14.43], [-0.001, 3.558, 14.43], [0.007, 0.006, 15.185], [1.538, 2.658, 15.185], [-1.545, 2.67, 15.186], [-0.001, 3.54, 16.415], [1.537, 0.876, 16.392], [-1.54, 0.876, 16.415], [-0.001, -0.012, 17.158], [1.535, 2.649, 17.158], [-1.543, 2.653, 17.159], [-0.004, 1.762, 17.929], [-3.078, 1.758, 17.929], [3.077, 1.762, 17.929], [0.001, -0.049, 19.132], [1.54, 2.616, 19.132], [-1.537, 2.615, 19.132], [-0.0, 1.724, 19.908], [-3.077, 1.724, 19.908], [3.076, 1.724, 19.908], [0.001, 3.491, 20.664], [1.539, 0.826, 20.664], [-1.537, 0.826, 20.664]]}, "structure_relaxed_in_r2scan": {"lattice_angstrom": [[4.615, 2.664, 0.0], [-4.615, 2.664, 0.0], [1.541, -0.859, 36.65]], "species": ["H", "H", "H", "Nb", "Nb", "Nb", "H", "H", "H", "H", "H", "H", "Si", "Si", "Si", "C", "C", "C", "Si", "Si", "Si", "C", "C", "C", "Si", "Si", "Si", "C", "C", "C", "Si", "Si", "Si", "C", "C", "C", "Si", "Si", "Si", "C", "C", "C", "Si", "Si", "Si", "C", "C", "C", "Si", "Si", "Si", "C", "C", "C", "Si", "Si", "Si", "C", "C", "C", "Si", "Si", "Si", "Nb", "Nb", "Nb", "H", "H", "H", "H", "H", "H", "Nb", "Nb", "Nb", "H", "H", "H", "H", "H", "H", "Nb", "Nb", "Nb", "H", "H", "H", "H", "H", "H", "Nb", "Nb", "Nb", "H", "H", "H"], "cartesian_positions_angstrom": [[1.538, 2.661, -14.947], [-1.538, 2.661, -14.947], [-0.0, -0.004, -14.947], [0.0, 1.772, -14.242], [-3.076, 1.773, -14.242], [3.077, 1.773, -14.242], [1.538, 0.885, -13.377], [0.0, 3.55, -13.377], [-1.538, 0.885, -13.377], [-1.538, 4.441, -11.879], [-0.0, 1.776, -11.879], [1.538, 4.44, -11.878], [3.077, 1.775, -10.379], [0.0, 1.775, -10.379], [1.538, 4.439, -10.378], [0.0, 3.551, -9.767], [-1.538, 0.886, -9.768], [1.538, 0.887, -9.767], [0.0, 3.552, -7.873], [3.077, 3.552, -7.873], [-3.077, 3.552, -7.873], [-0.0, 5.328, -7.252], [1.539, 2.664, -7.252], [-1.538, 2.664, -7.252], [-1.538, 2.665, -5.354], [-0.001, -0.0, -5.353], [1.538, 2.664, -5.354], [1.538, 0.887, -4.723], [-1.539, 0.888, -4.723], [0.001, 3.552, -4.723], [1.538, 0.888, -2.831], [-1.538, 0.888, -2.831], [0.0, 3.553, -2.831], [0.0, 1.776, -2.204], [1.538, 4.441, -2.204], [-1.538, 4.441, -2.204], [0.0, 1.776, -0.317], [1.538, 4.441, -0.317], [-1.538, 4.441, -0.317], [-1.538, 2.664, 0.307], [0.0, 0.0, 0.307], [1.538, 2.664, 0.307], [-1.538, 2.664, 2.2], [0.0, 0.0, 2.2], [1.538, 2.664, 2.2], [0.0, 1.776, 2.831], [1.538, 4.441, 2.831], [-1.538, 4.441, 2.831], [0.002, 1.778, 4.723], [1.538, 4.439, 4.723], [-1.54, 4.444, 4.722], [1.539, 0.887, 5.344], [-1.536, 0.891, 5.345], [-0.003, 3.555, 5.345], [1.536, 0.888, 7.239], [0.003, 3.553, 7.238], [-1.538, 0.893, 7.238], [1.542, 2.665, 7.852], [-0.003, 0.0, 7.852], [-1.538, 2.67, 7.851], [-0.007, -0.003, 9.736], [-1.532, 2.66, 9.736], [1.539, 2.672, 9.736], [1.538, 4.441, 11.591], [3.074, 1.772, 11.591], [0.003, 1.772, 11.591], [1.539, 0.887, 12.327], [-1.538, 0.887, 12.323], [0.0, 3.551, 12.324], [3.076, 1.776, 13.539], [-3.077, 1.777, 13.539], [0.001, 1.776, 13.539], [1.539, 0.888, 14.257], [-1.538, 0.888, 14.253], [0.0, 3.552, 14.255], [-0.0, -0.003, 15.042], [1.539, 2.662, 15.042], [-1.538, 2.661, 15.042], [0.0, 3.56, 16.247], [1.539, 0.895, 16.249], [-1.538, 0.895, 16.247], [0.0, 0.004, 17.031], [1.538, 2.669, 17.031], [-1.538, 2.669, 17.031], [0.001, 1.78, 17.792], [-3.076, 1.78, 17.792], [3.077, 1.78, 17.792], [0.001, 0.02, 18.999], [1.539, 2.684, 18.999], [-1.538, 2.684, 18.999], [0.001, 1.796, 19.746], [-3.076, 1.797, 19.746], [3.078, 1.796, 19.746], [0.001, 3.574, 20.518], [1.539, 0.909, 20.519], [-1.538, 0.909, 20.518]]}}, {"contact_face": "(111)", "contact_strains_percent": [-4.3, -4.3], "area_angstrom2": 57.4, "formula": "C63H69Nb28Si63", "electron_barrier_eV": 1.84, "hole_barrier_eV": 1.07, "interface_energy_J_per_m2": 1.42, "rough_electron_barrier_at_the_opposite_face_eV": 1.15, "k_mesh": [4, 4, 1], "largest_force_eV_per_angstrom": 0.062, "relaxation_settled": true, "thickest_mixed_layer_angstrom": 0.0, "contact_atoms": 97, "contact_atoms_over_3.6_angstrom_from_the_semiconductors": 83, "structure_from_the_learned_potential": {"lattice_angstrom": [[6.153, 5.329, 0.0], [-7.692, 2.664, 0.0], [1.035, -0.647, 38.436]], "species": ["H", "H", "H", "H", "H", "H", "Nb", "Nb", "Nb", "Nb", "Nb", "Nb", "Nb", "H", "H", "H", "H", "H", "H", "H", "H", "H", "H", "H", "H", "H", "H", "Si", "Si", "Si", "Si", "Si", "Si", "Si", "C", "C", "C", "C", "C", "C", "C", "Si", "Si", "Si", "Si", "Si", "Si", "Si", "C", "C", "C", "C", "C", "C", "C", "Si", "Si", "Si", "Si", "Si", "Si", "Si", "C", "C", "C", "C", "C", "C", "C", "Si", "Si", "Si", "Si", "Si", "Si", "Si", "C", "C", "C", "C", "C", "C", "C", "Si", "Si", "Si", "Si", "Si", "Si", "Si", "C", "C", "C", "C", "C", "C", "C", "Si", "Si", "Si", "Si", "Si", "Si", "Si", "C", "C", "C", "C", "C", "C", "C", "Si", "Si", "Si", "Si", "Si", "Si", "Si", "C", "C", "C", "C", "C", "C", "C", "Si", "Si", "Si", "Si", "Si", "Si", "Si", "C", "C", "C", "C", "C", "C", "C", "Si", "Si", "Si", "Si", "Si", "Si", "Si", "C", "C", "C", "C", "C", "C", "C", "H", "H", "H", "H", "H", "H", "H", "H", "H", "H", "H", "H", "H", "H", "Nb", "Nb", "Nb", "Nb", "Nb", "Nb", "Nb", "H", "H", "H", "H", "H", "H", "H", "H", "H", "H", "H", "H", "H", "H", "Nb", "Nb", "Nb", "Nb", "Nb", "Nb", "Nb", "H", "H", "H", "H", "H", "H", "H", "H", "H", "H", "H", "H", "H", "H", "Nb", "Nb", "Nb", "Nb", "Nb", "Nb", "Nb", "H", "H", "H", "H", "H", "H", "H"], "cartesian_positions_angstrom": [[-6.238, 3.634, -16.203], [4.758, 5.167, -16.195], [-3.836, 1.734, -16.198], [1.884, 4.026, -16.195], [-0.964, 2.887, -16.197], [-3.362, 4.792, -16.194], [-1.145, 7.499, -15.453], [1.201, 5.652, -15.433], [-1.574, 4.542, -15.429], [3.668, 3.759, -15.418], [0.795, 2.606, -15.417], [-4.463, 3.372, -15.418], [-2.063, 1.473, -15.419], [-0.295, 1.178, -14.505], [-5.573, 1.967, -14.469], [-2.256, 6.166, -14.467], [2.559, 2.36, -14.475], [2.984, 5.404, -14.48], [0.148, 4.264, -14.454], [-2.706, 3.133, -14.476], [-1.533, 4.444, -11.863], [-3.072, 1.781, -11.863], [0.01, 1.786, -11.864], [4.611, 4.443, -11.861], [-0.006, 7.111, -11.861], [-4.609, 4.436, -11.86], [1.544, 4.449, -11.859], [-3.076, 1.78, -10.371], [4.614, 4.444, -10.37], [-0.001, 7.109, -10.369], [-1.538, 4.444, -10.37], [0.002, 1.78, -10.372], [-4.614, 4.442, -10.369], [1.54, 4.444, -10.369], [-1.539, 6.22, -9.76], [-1.537, 0.892, -9.762], [3.077, 3.555, -9.76], [1.538, 6.221, -9.761], [-3.076, 3.555, -9.76], [0.0, 3.556, -9.76], [-6.154, 3.556, -9.759], [-1.54, 6.22, -7.868], [-1.539, 0.891, -7.869], [3.076, 3.555, -7.868], [-0.0, 3.555, -7.868], [1.538, 6.22, -7.868], [-3.077, 3.555, -7.867], [-6.154, 3.556, -7.868], [3.076, 5.331, -7.248], [-0.001, 5.331, -7.247], [-1.539, 7.996, -7.247], [-1.539, 2.667, -7.248], [-3.077, 5.331, -7.247], [-4.616, 2.667, -7.247], [1.538, 2.667, -7.247], [-4.614, 2.666, -5.351], [-3.076, 5.33, -5.351], [-1.538, 2.666, -5.352], [0.0, 5.33, -5.351], [0.0, 0.002, -5.352], [1.539, 2.666, -5.352], [3.077, 5.33, -5.352], [-6.153, 3.554, -4.72], [3.077, 3.554, -4.72], [-3.076, 3.554, -4.72], [-1.538, 6.218, -4.72], [-1.538, 0.889, -4.72], [0.0, 3.553, -4.72], [1.539, 6.218, -4.72], [-6.153, 3.553, -2.831], [3.077, 3.553, -2.831], [-3.077, 3.553, -2.831], [-1.538, 6.217, -2.831], [-1.538, 0.888, -2.831], [0.0, 3.553, -2.831], [1.538, 6.217, -2.831], [0.0, 1.776, -2.204], [1.538, 4.441, -2.204], [-4.615, 4.441, -2.204], [4.615, 4.441, -2.204], [-3.077, 1.776, -2.204], [-1.538, 4.441, -2.204], [0.0, 7.105, -2.204], [0.0, 1.776, -0.317], [1.538, 4.441, -0.317], [-4.615, 4.441, -0.317], [4.615, 4.441, -0.317], [-3.077, 1.776, -0.317], [-1.538, 4.441, -0.317], [0.0, 7.105, -0.317], [-4.615, 2.664, 0.307], [-3.077, 5.329, 0.307], [-1.538, 2.664, 0.307], [0.0, 5.329, 0.307], [0.0, 0.0, 0.307], [1.538, 2.664, 0.307], [3.077, 5.329, 0.307], [-4.615, 2.664, 2.2], [-3.077, 5.329, 2.2], [-1.538, 2.664, 2.2], [0.0, 5.329, 2.2], [0.0, 0.0, 2.2], [1.538, 2.664, 2.2], [3.077, 5.329, 2.2], [0.0, 1.776, 2.831], [1.538, 4.441, 2.831], [-4.615, 4.441, 2.831], [4.615, 4.441, 2.831], [-3.077, 1.776, 2.831], [-1.538, 4.441, 2.831], [0.0, 7.105, 2.831], [0.001, 1.774, 4.72], [1.539, 4.439, 4.72], [-4.615, 4.439, 4.72], [4.615, 4.438, 4.72], [-3.076, 1.774, 4.72], [-1.538, 4.439, 4.72], [0.001, 7.103, 4.72], [-6.153, 3.55, 5.348], [3.077, 3.55, 5.348], [-3.077, 3.55, 5.347], [-1.538, 6.215, 5.347], [-1.538, 0.886, 5.347], [0.0, 3.55, 5.347], [1.539, 6.215, 5.348], [-6.153, 3.55, 7.238], [-3.076, 3.549, 7.238], [-1.538, 0.885, 7.237], [1.539, 6.214, 7.238], [3.078, 3.55, 7.238], [-1.538, 6.214, 7.238], [0.001, 3.549, 7.238], [-4.614, 2.661, 7.865], [3.078, 5.326, 7.864], [-7.691, 2.662, 7.864], [1.54, 2.662, 7.866], [-1.537, 2.661, 7.864], [-3.076, 5.325, 7.865], [0.0, 5.325, 7.863], [3.077, 5.324, 9.761], [0.001, -0.004, 9.761], [-4.616, 2.66, 9.762], [-1.539, 2.661, 9.761], [1.539, 2.661, 9.763], [-3.076, 5.325, 9.762], [-0.0, 5.325, 9.761], [-3.078, 3.548, 10.354], [-0.0, 3.549, 10.354], [1.538, 6.212, 10.353], [3.078, 3.549, 10.356], [-1.538, 0.884, 10.354], [-1.538, 6.214, 10.355], [-6.153, 3.549, 10.357], [-3.076, 3.544, 11.453], [1.547, 6.205, 11.452], [-0.003, 3.55, 11.454], [3.082, 3.549, 11.456], [-1.532, 6.221, 11.454], [-6.15, 3.549, 11.457], [-1.534, 0.883, 11.455], [0.073, 5.332, 13.685], [-0.363, 2.288, 13.686], [2.925, 6.476, 13.689], [-2.346, 7.232, 13.686], [2.485, 3.43, 13.694], [-5.639, 3.042, 13.697], [-2.782, 4.193, 13.702], [-1.471, 0.892, 14.65], [-1.025, 3.934, 14.656], [1.389, 2.029, 14.657], [1.823, 5.081, 14.657], [-0.597, 6.977, 14.657], [-3.886, 2.796, 14.66], [-3.451, 5.843, 14.659], [1.179, 6.748, 15.442], [0.746, 3.698, 15.443], [-1.679, 5.599, 15.444], [3.596, 4.846, 15.443], [0.301, 0.653, 15.441], [-2.112, 2.561, 15.444], [-4.531, 4.463, 15.448], [-0.386, 7.236, 16.622], [2.033, 5.332, 16.623], [-3.684, 3.048, 16.624], [-3.241, 6.092, 16.623], [-1.268, 1.144, 16.619], [-0.828, 4.189, 16.623], [1.591, 2.288, 16.622], [-4.766, 1.666, 17.452], [3.806, 5.091, 17.45], [-1.91, 2.808, 17.451], [-1.467, 5.854, 17.453], [0.507, 0.907, 17.449], [0.948, 3.951, 17.453], [-4.326, 4.712, 17.454], [-2.121, 7.508, 18.243], [0.296, 5.605, 18.256], [-5.421, 3.321, 18.238], [2.713, 3.702, 18.247], [-3.001, 1.415, 18.242], [-2.562, 4.462, 18.242], [-0.146, 2.56, 18.244], [-4.696, 1.642, 19.447], [3.878, 5.08, 19.441], [-1.834, 2.795, 19.442], [-1.383, 5.845, 19.45], [0.582, 0.899, 19.441], [1.017, 3.953, 19.451], [-4.248, 4.708, 19.444], [-2.932, 1.393, 20.229], [-2.053, 7.486, 20.229], [-0.073, 2.541, 20.236], [0.363, 5.584, 20.277], [-5.343, 3.295, 20.22], [2.777, 3.681, 20.238], [-2.487, 4.442, 20.227], [-0.283, 7.215, 21.062], [2.106, 5.31, 21.098], [-3.573, 3.025, 21.068], [-3.14, 6.067, 21.069], [-1.159, 1.118, 21.076], [-0.703, 4.18, 21.095], [1.702, 2.247, 21.07]]}, "structure_relaxed_in_r2scan": {"lattice_angstrom": [[6.153, 5.329, 0.0], [-7.692, 2.664, 0.0], [0.732, -0.435, 38.412]], "species": ["H", "H", "H", "H", "H", "H", "Nb", "Nb", "Nb", "Nb", "Nb", "Nb", "Nb", "H", "H", "H", "H", "H", "H", "H", "H", "H", "H", "H", "H", "H", "H", "Si", "Si", "Si", "Si", "Si", "Si", "Si", "C", "C", "C", "C", "C", "C", "C", "Si", "Si", "Si", "Si", "Si", "Si", "Si", "C", "C", "C", "C", "C", "C", "C", "Si", "Si", "Si", "Si", "Si", "Si", "Si", "C", "C", "C", "C", "C", "C", "C", "Si", "Si", "Si", "Si", "Si", "Si", "Si", "C", "C", "C", "C", "C", "C", "C", "Si", "Si", "Si", "Si", "Si", "Si", "Si", "C", "C", "C", "C", "C", "C", "C", "Si", "Si", "Si", "Si", "Si", "Si", "Si", "C", "C", "C", "C", "C", "C", "C", "Si", "Si", "Si", "Si", "Si", "Si", "Si", "C", "C", "C", "C", "C", "C", "C", "Si", "Si", "Si", "Si", "Si", "Si", "Si", "C", "C", "C", "C", "C", "C", "C", "Si", "Si", "Si", "Si", "Si", "Si", "Si", "C", "C", "C", "C", "C", "C", "C", "H", "H", "H", "H", "H", "H", "H", "H", "H", "H", "H", "H", "H", "H", "Nb", "Nb", "Nb", "Nb", "Nb", "Nb", "Nb", "H", "H", "H", "H", "H", "H", "H", "H", "H", "H", "H", "H", "H", "H", "Nb", "Nb", "Nb", "Nb", "Nb", "Nb", "Nb", "H", "H", "H", "H", "H", "H", "H", "H", "H", "H", "H", "H", "H", "H", "Nb", "Nb", "Nb", "Nb", "Nb", "Nb", "Nb", "H", "H", "H", "H", "H", "H", "H"], "cartesian_positions_angstrom": [[-6.232, 3.611, -16.135], [4.743, 5.151, -16.135], [-3.858, 1.725, -16.135], [1.855, 4.026, -16.137], [-0.978, 2.878, -16.13], [-3.357, 4.804, -16.133], [-1.178, 7.522, -15.448], [1.129, 5.675, -15.448], [-1.578, 4.573, -15.434], [3.613, 3.775, -15.432], [0.78, 2.598, -15.434], [-4.455, 3.404, -15.433], [-2.097, 1.475, -15.426], [-0.333, 1.212, -14.513], [-5.588, 2.005, -14.509], [-2.309, 6.177, -14.503], [2.535, 2.371, -14.49], [2.941, 5.416, -14.51], [0.125, 4.25, -14.478], [-2.718, 3.132, -14.494], [-1.54, 4.441, -11.868], [-3.074, 1.774, -11.865], [0.005, 1.78, -11.864], [4.615, 4.44, -11.866], [-0.003, 7.106, -11.864], [-4.615, 4.436, -11.864], [1.538, 4.439, -11.868], [-3.075, 1.775, -10.37], [4.616, 4.44, -10.371], [0.001, 7.105, -10.37], [-1.538, 4.441, -10.371], [0.001, 1.777, -10.369], [-4.615, 4.44, -10.369], [1.539, 4.44, -10.373], [-1.537, 6.217, -9.759], [-1.537, 0.887, -9.76], [3.077, 3.552, -9.761], [1.539, 6.216, -9.76], [-3.076, 3.552, -9.761], [0.0, 3.554, -9.76], [-6.154, 3.552, -9.759], [-1.537, 6.216, -7.868], [-1.537, 0.888, -7.869], [3.079, 3.551, -7.869], [0.0, 3.552, -7.869], [1.54, 6.218, -7.868], [-3.076, 3.552, -7.869], [-6.152, 3.553, -7.868], [3.078, 5.328, -7.25], [0.002, 5.328, -7.249], [-1.537, 7.993, -7.249], [-1.538, 2.664, -7.247], [-3.075, 5.327, -7.247], [-4.614, 2.665, -7.248], [1.54, 2.665, -7.248], [-4.617, 2.663, -5.351], [-3.078, 5.328, -5.35], [-1.539, 2.664, -5.35], [-0.001, 5.328, -5.352], [-0.001, -0.001, -5.352], [1.537, 2.664, -5.351], [3.076, 5.328, -5.352], [-6.155, 3.552, -4.722], [3.076, 3.552, -4.722], [-3.079, 3.552, -4.723], [-1.539, 6.216, -4.722], [-1.539, 0.887, -4.723], [-0.001, 3.553, -4.722], [1.538, 6.216, -4.723], [-6.153, 3.553, -2.831], [3.077, 3.553, -2.831], [-3.077, 3.553, -2.831], [-1.538, 6.217, -2.831], [-1.538, 0.888, -2.831], [0.0, 3.553, -2.831], [1.538, 6.217, -2.831], [0.0, 1.776, -2.204], [1.538, 4.441, -2.204], [-4.615, 4.441, -2.204], [4.615, 4.441, -2.204], [-3.077, 1.776, -2.204], [-1.538, 4.441, -2.204], [0.0, 7.105, -2.204], [0.0, 1.776, -0.317], [1.538, 4.441, -0.317], [-4.615, 4.441, -0.317], [4.615, 4.441, -0.317], [-3.077, 1.776, -0.317], [-1.538, 4.441, -0.317], [0.0, 7.105, -0.317], [-4.615, 2.664, 0.307], [-3.077, 5.329, 0.307], [-1.538, 2.664, 0.307], [0.0, 5.329, 0.307], [0.0, 0.0, 0.307], [1.538, 2.664, 0.307], [3.077, 5.329, 0.307], [-4.615, 2.664, 2.2], [-3.077, 5.329, 2.2], [-1.538, 2.664, 2.2], [0.0, 5.329, 2.2], [0.0, 0.0, 2.2], [1.538, 2.664, 2.2], [3.077, 5.329, 2.2], [0.0, 1.776, 2.831], [1.538, 4.441, 2.831], [-4.615, 4.441, 2.831], [4.615, 4.441, 2.831], [-3.077, 1.776, 2.831], [-1.538, 4.441, 2.831], [0.0, 7.105, 2.831], [0.0, 1.778, 4.721], [1.538, 4.442, 4.721], [-4.614, 4.441, 4.721], [4.616, 4.441, 4.721], [-3.078, 1.776, 4.722], [-1.538, 4.442, 4.721], [-0.0, 7.107, 4.721], [-6.153, 3.554, 5.344], [3.077, 3.553, 5.343], [-3.076, 3.553, 5.344], [-1.538, 6.217, 5.345], [-1.538, 0.889, 5.344], [0.0, 3.554, 5.344], [1.537, 6.218, 5.345], [-6.153, 3.552, 7.235], [-3.076, 3.552, 7.234], [-1.538, 0.887, 7.234], [1.538, 6.217, 7.235], [3.077, 3.553, 7.234], [-1.539, 6.216, 7.235], [0.0, 3.552, 7.234], [-4.614, 2.665, 7.86], [3.077, 5.329, 7.859], [-7.692, 2.664, 7.858], [1.539, 2.664, 7.858], [-1.538, 2.663, 7.859], [-3.077, 5.328, 7.859], [-0.0, 5.328, 7.858], [3.076, 5.329, 9.756], [0.001, -0.001, 9.755], [-4.616, 2.665, 9.756], [-1.537, 2.664, 9.756], [1.54, 2.664, 9.754], [-3.078, 5.327, 9.755], [0.001, 5.33, 9.756], [-3.076, 3.551, 10.344], [0.002, 3.553, 10.345], [1.539, 6.218, 10.347], [3.077, 3.552, 10.344], [-1.538, 0.887, 10.346], [-1.539, 6.216, 10.346], [-6.154, 3.554, 10.345], [-3.074, 3.553, 11.445], [1.537, 6.223, 11.448], [0.006, 3.552, 11.445], [3.076, 3.553, 11.444], [-1.54, 6.213, 11.446], [-6.155, 3.552, 11.445], [-1.54, 0.886, 11.447], [0.268, 5.507, 13.917], [-0.167, 2.458, 13.927], [3.126, 6.653, 13.929], [-2.151, 7.41, 13.929], [2.681, 3.605, 13.941], [-5.439, 3.222, 13.94], [-2.589, 4.371, 13.934], [-1.272, 1.065, 14.871], [-0.83, 4.11, 14.863], [1.585, 2.204, 14.876], [2.02, 5.257, 14.869], [-0.393, 7.15, 14.868], [-3.682, 2.97, 14.878], [-3.254, 6.016, 14.876], [1.364, 6.907, 15.583], [0.924, 3.858, 15.577], [-1.495, 5.759, 15.577], [3.776, 5.002, 15.588], [0.485, 0.807, 15.586], [-1.926, 2.716, 15.589], [-4.35, 4.618, 15.594], [-0.409, 7.144, 16.781], [2.008, 5.242, 16.78], [-3.703, 2.96, 16.793], [-3.272, 6.006, 16.79], [-1.288, 1.057, 16.789], [-0.85, 4.102, 16.776], [1.569, 2.196, 16.789], [-4.804, 1.56, 17.568], [3.764, 4.99, 17.578], [-1.943, 2.707, 17.58], [-1.51, 5.749, 17.563], [0.472, 0.797, 17.578], [0.907, 3.848, 17.56], [-4.366, 4.607, 17.588], [-2.167, 7.397, 18.315], [0.25, 5.497, 18.308], [-5.461, 3.206, 18.317], [2.664, 3.595, 18.313], [-3.044, 1.315, 18.317], [-2.603, 4.358, 18.319], [-0.181, 2.452, 18.317], [-4.831, 1.552, 19.537], [3.736, 4.987, 19.542], [-1.97, 2.706, 19.544], [-1.531, 5.75, 19.536], [0.446, 0.795, 19.542], [0.878, 3.848, 19.533], [-4.391, 4.604, 19.546], [-3.071, 1.313, 20.279], [-2.195, 7.396, 20.277], [-0.211, 2.449, 20.282], [0.223, 5.495, 20.288], [-5.485, 3.204, 20.276], [2.635, 3.59, 20.272], [-2.63, 4.358, 20.281], [-0.433, 7.127, 21.07], [1.963, 5.243, 21.068], [-3.724, 2.965, 21.071], [-3.306, 6.005, 21.07], [-1.318, 1.053, 21.077], [-0.862, 4.111, 21.079], [1.545, 2.184, 21.068]]}}], "notes_on_the_results": {"notes": ["the search could add or remove atoms at the chemical potentials given, as if from a reservoir, and the interface energy includes what that gained; had the two crystals been their only source, with pure elements left over, the same cells would give 1.72 J/m², or less if those elements reacted in turn"]}, "run_times": ["structure search with the learned potential PET-MAD, 2 runs (96 to 223 atoms): 659 to 914 s each on 16 vCPUs (Intel Xeon).", "r²SCAN relaxation in our DFT code, 2 runs (96 to 223 atoms): 395 to 826 s each on 16 vCPUs (Intel Xeon).", "r²SCAN single point in our DFT code (96 atoms): 195 s on 16 vCPUs (Intel Xeon).", "r²SCAN single point in our DFT code (223 atoms): 191 s on 16 vCPUs (Intel Xeon)."]}